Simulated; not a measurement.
{"material": "amorphous Al₅₁Ti₃₆Hf₁₃ oxide", "family": "amorphous high-κ oxides", "design": {"base": "Al", "second": "Hf", "second_percent": 13, "third": "Ti", "third_percent": 36, "fourth": null, "fourth_percent": 0, "nitrogen": 0}, "nominal_atomic_percent": {"Al": 18.58, "Hf": 4.74, "O": 63.57, "Ti": 13.11}, "method": "The learned potential PET-MAD-S 1.6 cooled 6 melts of about 99 atoms (starting temperature 3000 to 3600 K) at 66 to 79 K/ps, with its pressure corrected to DFT's, to 45% of their starting temperature, and then to 300 K in a few ps. r²SCAN+rVV10 then relaxed each glass's atoms and volume at 0 K. Springs kept the hot anions from pairing. So fast a quench leaves more disorder than a real glass has, and the composition may really crystallise or unmix. VASP then calculated the cells in r²SCAN+rVV10 at one k-point, without spin. A cell counts as relaxed if no force is over 0.15 eV/Å. A learned potential proposes how the ions follow a strain or a field, and directions in which it slides are pinned. That can leave one cell's modulus a fifth too high. The moduli are Voigt's averages, an upper bound. Neighbours are counted within 1.32 times the cation's usual distance to its three nearest anions, and their means are over the cations. The mean bond length averages each kind of bond's median. The formation energy is from the elements' crystals and molecules, whose runs had their own cutoff and k-meshes, with no correction. The electrons' responses are plain r²SCAN's. The spectrum is of independent electrons on a finer mesh, with the empty bands raised by HSE06's shift. Tauc's line is fitted where α is 30,000 to 200,000 per cm, and no gap is given where it ends well below the cells' lowest transitions. The index is at 633 nm, from ε∞ in a finite field, with that spectrum's dispersion.", "check_against_measurements": {"summary": "Against measurements on dense films and bulk glasses of oxides and oxynitrides, this method's mean error, and its root-mean-square error in a change, were: density 1% low and 5% (45 cases); Young's modulus 18% low and 21% (29 cases); index 1% high and 3% (34 cases); dielectric constant κ 3% low and 37% (76 cases); Tauc gap 13% low and 23% (31 cases, and 1 with no value). Over amorphous materials of all sorts, they were 1% high and 2% for 50 bond lengths, and 1% high and 13% for 53 coordination numbers. No formation energy or thermal conductivity was compared.", "properties": {"density": {"bar": "met", "least_change_taken_as_resolved": "12%"}, "Young's modulus": {"bar": "missed, with an error in a change of 21% (23% among films), against a bar of 11% and 64% for predicting no change", "least_change_taken_as_resolved": "26%"}, "refractive index": {"bar": "missed, with an error in a change of 4.1% among films, against a bar of 3.5% and 19% for predicting no change", "least_change_taken_as_resolved": "7%"}, "dielectric constant κ": {"bar": "missed, with an error in a change of 37% (45% among films), against a bar of 15% and 90% for predicting no change", "least_change_taken_as_resolved": "57%"}, "Tauc gap": {"bar": "missed, with an error in a change of 23%, against a bar of 9% and 39% for predicting no change", "least_change_taken_as_resolved": "26%"}, "mean bond length": {"bar": "missed, with an error in a change of 2.7% among films, against a bar of 2% and 22% for predicting no change", "least_change_taken_as_resolved": "4%"}, "mean coordination number": {"bar": "missed, with an error in a change of 13% (15% among films), against a bar of 10% and 69% for predicting no change", "least_change_taken_as_resolved": "17%"}}}, "density_g_per_cm3": {"mean": 4.401, "standard_error": 0.053, "cells": 6}, "youngs_modulus_gpa": {"mean": 135.421, "standard_error": 5.098, "cells": 6}, "refractive_index": {"mean": 1.999, "standard_error": 0.016, "cells": 4}, "static_dielectric_constant": {"mean": 14.497, "standard_error": 0.727, "cells": 4}, "tauc_gap_ev": {"mean": 4.29, "standard_error": 0.065, "cells": 4}, "mean_coordination": {"mean": 5.255, "standard_error": 0.048, "cells": 6}, "mean_bond_length_angstrom": {"mean": 1.909, "standard_error": 0.005, "cells": 6}, "formation_energy_ev_per_atom": {"mean": -3.31, "standard_error": 0.005, "cells": 6}, "reuss_lower_bound_on_youngs_modulus_gpa": 124.265, "neighbours": {"Al": {"O": {"number": 4.736, "median_distance_angstrom": 1.816}}, "Hf": {"O": {"number": 6.429, "median_distance_angstrom": 2.104}}, "O": {"Al": {"number": 1.382, "median_distance_angstrom": 1.816}, "Hf": {"number": 0.477, "median_distance_angstrom": 2.104}, "Ti": {"number": 1.151, "median_distance_angstrom": 1.939}}, "Ti": {"O": {"number": 5.564, "median_distance_angstrom": 1.939}}}, "spectrum": {"note": "Near and below the gap it includes the defect states that so fast a quench leaves.", "photon_energy_ev": [3.3, 3.8, 4.3, 4.8, 5.3, 5.8, 6.3, 6.8, 7.3], "epsilon_2": [0.0, 0.024, 0.057, 0.46, 1.505, 2.61, 3.088, 3.219, 3.211]}, "notes_on_the_results": {"remarks": ["HSE06's highest filled and lowest empty levels at Γ, which may be a defect's, lie 3.89, 4.38, 4.00, 3.78 eV apart in the cells. It puts the six levels on each side of the gap 1.26 eV further apart, on average, than r²SCAN does.", "Tauc's line is fitted to the cells' mean r²SCAN spectrum of independent electrons, raised by that much, where α is 30,000 to 200,000 cm⁻¹. α first reaches 10,000 cm⁻¹ at 4.45 eV and 100,000 cm⁻¹ at 5.10 eV.", "The cells' own indices are 2.024, 1.978, 1.966, 2.029, and those cells' mean density is 4.394 g/cm³."]}, "run_times": ["melt and quench on the learned potential PET-MAD-S 1.6 (with VASP's single points, to correct its pressure), 6 runs (96 to 101 atoms): 5,186 to 7,760 s each on 4 vCPUs (AMD EPYC, Intel Xeon).", "r²SCAN+rVV10 relaxation in VASP, 6 runs (96 to 101 atoms): 237 to 1,287 s each on 16 vCPUs (AMD EPYC, Intel Xeon).", "r²SCAN response to a field in VASP, 4 runs (99 to 101 atoms): 1,032 to 1,773 s each on 16 vCPUs (AMD EPYC, Intel Xeon).", "r²SCAN+rVV10 force constants in VASP, 4 runs (99 to 101 atoms): 838 to 1,122 s each on 16 vCPUs (AMD EPYC, Intel Xeon).", "r²SCAN+rVV10 elastic constants in VASP, 6 runs (96 to 101 atoms): 848 to 3,186 s each on 16 vCPUs (AMD EPYC, Intel Xeon).", "HSE06 levels in VASP, 4 runs (99 to 101 atoms): 119 to 314 s each on 16 vCPUs (AMD EPYC).", "r²SCAN optical spectrum in VASP, 4 runs (99 to 101 atoms): 516 to 871 s each on 16 vCPUs (AMD EPYC, Intel Xeon)."]}